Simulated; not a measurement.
{"formula": "Rh4Zn2AlSn", "space_group": "P4/mmm", "property": "Bader charges", "method": {"name": "r²SCAN, with Bader's analysis of the density", "program": "our DFT code", "known_error": "In our tests on over 100 crystals, our DFT code's and VASP's mean charges of an element differed by 0.01 e in the median, and by about 0.3 e at most, in perchlorates, where our DFT code's match a calculation with all the electrons."}, "notes": ["A Bader charge is not an oxidation state: in a salt it's usually smaller, and in an alloy it also counts how the atoms share the space.", "Our own script averages the atoms' charges, and gives any maximum of the density on a bond between two like atoms of a non-metal or metalloid to those atoms.", "Electrons between the atoms, as in an electride, count as an atom's unless the density has a maximum there.", "The values leave out spin–orbit coupling."], "structure": {"cell": {"a": 4.298, "c": 6.091}, "sites": [["Rh", "4i", 0, 0.5, 0.2583], ["Zn", "1a", 0, 0, 0], ["Zn", "1d", 0.5, 0.5, 0.5], ["Al", "1b", 0, 0, 0.5], ["Sn", "1c", 0.5, 0.5, 0]], "relaxed_in": "r²SCAN", "starting_structure": "a calculated one from the Open Quantum Materials Database"}, "values": {"mean_charges_e": {"Rh": -0.94, "Zn": 0.5, "Al": 1.97, "Sn": 0.8}, "mean_basin_volumes_Å3": {"Rh": 17.8, "Zn": 10.6, "Al": 5.8, "Sn": 14.3}}, "ground_state": {"method": "r²SCAN", "program": "our DFT code", "energy_above_hull_meV_per_atom": 6, "magnetic_order": "none"}, "run_times": {"this_property": ["Our DFT code, r²SCAN single point with Bader charges (8 atoms, 768 k-points): 26 s on 4 vCPUs (AMD EPYC)."]}}